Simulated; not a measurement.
{"formula": "Mn3FePt12", "space_group": "P4/mmm", "property": "relaxed structure and formation energy", "method": {"name": "r²SCAN", "program": "our DFT code", "known_error": "On magnetic metals in our tests, it missed measured formation enthalpies by 0.08 eV per atom and volumes by 2% on average. Its competing phases and elements may have used any of our builds. Put on one zero, their energies agreed within 0.13 meV per atom in nine of ten, but about one magnetic run in fifty ended in another state."}, "notes": ["A learned potential took the relaxation's first steps, and DFT finished it. No distortion of lower symmetry was looked for, except any that an order of spins or orbitals brings, so the crystal may be unstable against one.", "The values with spin–orbit coupling rest on a further run, with no atom moved and the spins started along c. All the others leave it out. In our tests on six compounds, our DFT code and VASP differed by 0.01 eV per atom on average in the coupling's effect on the formation energy.", "The hull is built from a list of measured and predicted phases of these elements, in the same method. Most of those were relaxed by a learned potential and then loosely by DFT, which in a few left the potential's cell as it was.", "In our tests the cohesive energies of 22 transition metals missed by 0.4 eV per atom on average, and a compound carries its elements' errors in proportion.", "The states at the Fermi level are averaged over about 0.1 eV.", "A label such as Mn1 counts that element's sites, in the structure's order.", "The formation energy is relative to antiferromagnetic δ-Mn (lower in r²SCAN than its usual form), ferromagnetic bcc Fe and fcc Pt.", "Our list of phases has no other structure of this formula, so none was compared.", "r²SCAN puts the magnetic metals Cr, Fe and Co too low in energy beside many of their compounds, so one that has been made can seem unstable, most of all where that element is among its competing phases. In our tests, the formation energies of CoSb, Co₂P, Zr₂Co, HfCo₂, FeGe, FeSi and Cr₃Si lay about 0.1 to 0.2 eV per atom above measured ones, but those of Pt's alloys with Cr or Fe (CrPt₃, FePt, FePt₃ and Fe₃Pt) lay about as far below.", "r²SCAN can give a metal moments that are too large, or that the real one lacks, and can choose the wrong order."], "values": {"formation_energy_eV_per_atom": -0.463, "energy_above_hull_meV_per_atom": 2, "cohesive_energy_eV_per_atom": 5.62, "band_gap_eV": 0.0, "states_at_fermi_level_per_eV_per_atom": 0.71, "unenhanced_sommerfeld_coefficient_mJ_per_K2_per_mol_of_atoms": 1.69, "density_g_per_cm3": 17.86, "volume_Å3_per_atom": 14.88, "magnetic_order": "ferromagnetic", "kind_of_order_is_decided_in_this_method": true, "net_moment_μB_per_formula_unit": 18.69, "formation_energy_with_spin_orbit_eV_per_atom": -0.442, "band_gap_with_spin_orbit_eV": 0.0, "states_at_fermi_level_with_spin_orbit_per_eV_per_atom": 0.73, "dimensions_of_bonding": 3, "is_polar": false, "nearest_neighbours_Å": {"Fe–Pt": 2.74, "Pt–Pt": 2.74, "Mn–Pt": 2.76}, "neighbours": {"Mn1 and Mn2": "12 Pt at 2.76 to 2.79 Å [cuboctahedron]", "Fe": "12 Pt (8 at 2.74 and 4 at 2.76 Å) [cuboctahedron]", "Pt1, Pt3 and Pt4": "4 Mn at 2.76 Å and 8 Pt at 2.76 to 2.77 Å [cuboctahedron]", "Pt2": "8 Pt at 2.74 Å and 4 Fe at 2.76 Å [cuboctahedron]", "Pt5": "2 Fe at 2.74 Å, 8 Pt (2 at 2.74, 4 at 2.76 and 2 at 2.77 Å) and 2 Mn at 2.79 Å [cuboctahedron]"}, "shortest_distances_of_other_pairs_Å": {"Mn–Mn": 3.9, "Fe–Fe": 3.9, "Mn–Fe": 3.91}, "lowest_mixture_of_other_formulas": [{"formula": "Mn2FePt9", "space_group": "P4/mmm", "share_of_atoms": 0.75, "formation_energy_eV_per_atom": -0.449, "structure_is_from": "Alexandria"}, {"formula": "MnPt3", "space_group": "Pm-3m", "share_of_atoms": 0.25, "formation_energy_eV_per_atom": -0.515, "structure_is_from": "the Materials Project"}], "energy_above_that_mixture_meV_per_atom": 2}, "structure": {"cell": {"a": 3.904, "c": 15.626}, "sites": [["Mn", "1a", 0, 0, 0], ["Mn", "2g", 0, 0, 0.2498], ["Fe", "1b", 0, 0, 0.5], ["Pt", "1c", 0.5, 0.5, 0], ["Pt", "1d", 0.5, 0.5, 0.5], ["Pt", "2h", 0.5, 0.5, 0.2512], ["Pt", "4i", 0, 0.5, 0.1253], ["Pt", "4i", 0, 0.5, 0.3773]], "relaxed_in": "r²SCAN", "before_relaxation": {"source": "a calculated one from the Alexandria database", "space_group": "P4/mmm", "cell": {"a": 3.924, "c": 15.743}, "sites": [["Mn", "1a", 0, 0, 0], ["Mn", "2g", 0, 0, 0.2499], ["Fe", "1b", 0, 0, 0.5], ["Pt", "1c", 0.5, 0.5, 0], ["Pt", "1d", 0.5, 0.5, 0.5], ["Pt", "2h", 0.5, 0.5, 0.2511], ["Pt", "4i", 0, 0.5, 0.1253], ["Pt", "4i", 0, 0.5, 0.3769]]}}, "notes_on_the_results": {"notes": ["The relaxed crystal is itself among the listed phases, one from Alexandria."]}, "run_times": {"relaxation_and_ground_state": ["The learned potential PET-OMat, first guess at the structure, which DFT may not use (16 atoms): 14 s on 4 vCPUs (AMD EPYC).", "Our DFT code, r²SCAN single point, 8 runs (16 atoms, spin-polarised): from 10 s (32 k-points) to 42 s (196 k-points, light settings) on 4 vCPUs (AMD EPYC), summing to 3.3 min.", "Our DFT code, r²SCAN single point, 12 runs (spin-polarised): from 13 s (32 atoms, 100 k-points, light settings) to 87 s (64 atoms, 64 k-points, light settings) on 16 vCPUs (AMD EPYC), summing to 6.2 min.", "Our DFT code, r²SCAN relaxation, 3 runs (spin-polarised): from 26 s (16 atoms, 196 k-points, 4 steps) to 46 s (32 atoms, 100 k-points, 5 steps) on 16 vCPUs (AMD EPYC), summing to 1.9 min.", "Our DFT code, r²SCAN single point with band energies (16 atoms, 864 k-points, bands at 111 k-points, spin-polarised): 44 s on 16 vCPUs (AMD EPYC).", "Our DFT code, r²SCAN single point with density of states (16 atoms, 98 k-points, 784-point k-mesh for the density of states, spin-polarised): 24 s on 16 vCPUs (AMD EPYC).", "Our DFT code, r²SCAN+SOC single point with density of states (16 atoms, 98 k-points, 784-point k-mesh for the density of states): 57 s on 16 vCPUs (AMD EPYC).", "Together these used 2.9 vCPU-hours."]}}